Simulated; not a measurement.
{"formula": "Sr3CuMnO6", "space_group": "C2/c", "property": "dielectric response", "method": {"name": "r²SCAN+U (U = 1.7 eV on Mn) finite displacements for the vibrations and the Born charges, by forces and Berry phases, and HSE06 perturbation theory for the electronic permittivity, at 0 K, in its magnetic order and averaged over that order's domains", "program": "dft", "known_error": "In our tests of this method on magnetic insulators in which HSE06 gave a value, most of them with a U, the electronic permittivity was typically 5% from the measured one (12 crystals, whose mean errors reached 10%), and the static one typically 7% (15, many measured at room temperature, whose mean errors reached 21%)."}, "notes": ["Perturbation theory here doesn't take r²SCAN with spin, so the electronic permittivity is HSE06's, on the same structure.", "The indices and the reflectance, at normal incidence, hold well below the gap and above the vibrations, and the polarisability is by Clausius and Mossotti's relation. A single permittivity is a mean over directions, and the single index and the reflectance follow from the mean electronic permittivity. The principal indices are listed lowest first, and the birefringence is their spread.", "Tensors have x along a and y in the plane of a and b, and a Born tensor is that of the atom at its site's listed position, with a row for each direction of the field. An element's sites are numbered in the structure's order.", "The listed frequencies are harmonic, at Γ and transverse, with each degenerate set given once. Stability away from Γ wasn't calculated.", "The remaining notes are on the crystal's structure and ground state.", "r²SCAN binds monovalent Cu in oxides too weakly against divalent Cu and the metal, by about 0.1 eV for each Cu atom in our test against measurement. So it makes Cu₂O unstable against CuO and Cu, though the real one is stable.", "r²SCAN+U can choose the wrong magnetic order, or give one to a crystal that really has none."], "caution": "The crystal's structure or ground state is in some doubt; see the notes after the results.", "structure": {"cell": {"a": 9.092, "b": 9.65, "c": 6.635, "beta": 93.45}, "sites": [["Sr", "4e", 0, 0.1018, 0.25], ["Sr", "8f", 0.1843, 0.4262, 0.38], ["Cu", "4e", 0, 0.7009, 0.25], ["Mn", "4c", 0.25, 0.25, 0], ["O", "8f", 0.0622, 0.3356, 0.0393], ["O", "8f", 0.1478, 0.0821, 0.9278], ["O", "8f", 0.2166, 0.3118, 0.7233]], "relaxed_in": "r²SCAN+U (U = 1.7 eV on Mn)", "starting_structure": "a calculated one from the Open Quantum Materials Database"}, "values": {"static_permittivity": 12.6, "electronic_permittivity": 4.25, "ionic_permittivity": 8.31, "refractive_index": 2.06, "principal_refractive_indices": [1.982, 2.018, 2.183], "birefringence": 0.201, "reflectance_below_the_gap": 0.12, "electronic_polarisability_Å3_per_formula_unit": 18.0, "static_permittivity_tensor": [[12.5, 0, 0.7], [0, 13.1, 0], [0.7, 0, 12.2]], "electronic_permittivity_tensor": [[4.45, 0, 0.41], [0, 4.07, 0], [0.41, 0, 4.24]], "born_charges_e": [{"site": "Sr1", "mean": 2.68, "tensor": [[3.01, 0, -0.27], [0, 2.63, 0], [-0.27, 0, 2.41]]}, {"site": "Sr2", "mean": 2.59, "tensor": [[2.21, 0.05, -0.21], [0.24, 2.81, 0.31], [-0.19, 0.21, 2.76]]}, {"site": "Cu", "mean": 1.62, "tensor": [[2.38, 0, 0.87], [0, 0.58, 0], [0.9, 0, 1.9]]}, {"site": "Mn", "mean": 3.74, "tensor": [[4.05, -0.42, 1.12], [0.07, 3.75, -0.09], [1.07, -0.37, 3.42]]}, {"site": "O1", "mean": -2.16, "tensor": [[-2.71, 0.68, -0.11], [0.56, -1.66, -0.2], [-0.14, -0.09, -2.1]]}, {"site": "O2", "mean": -2.32, "tensor": [[-2.09, -0.52, -0.25], [-0.61, -3.02, -0.25], [-0.28, -0.35, -1.86]]}, {"site": "O3", "mean": -2.14, "tensor": [[-2.12, 0.27, -0.29], [-0.02, -1.61, 0.52], [-0.25, 0.51, -2.67]]}], "infrared_active_frequencies_cm-1": [113, 116, 117, 139, 151, 162, 166, 168, 176, 204, 214, 239, 240, 264, 276, 298, 301, 334, 369, 372, 394, 413, 417, 419, 428, 456, 460, 473, 502, 519, 522, 528, 543], "permittivity_that_each_adds": [0.01, 0.0, 0.1, 0.06, 0.34, 0.1, 0.08, 0.24, 0.77, 1.26, 0.05, 0.38, 1.01, 0.06, 0.04, 0.59, 0.05, 0.0, 0.02, 0.28, 0.05, 0.04, 0.9, 0.2, 0.26, 0.15, 0.3, 0.42, 0.17, 0.08, 0.05, 0.15, 0.08], "other_optical_frequencies_cm-1": [115, 118, 121, 124, 134, 145, 154, 161, 179, 192, 199, 203, 213, 225, 261, 280, 292, 339, 396, 405, 427, 428, 450, 483, 496, 511, 512, 528, 607, 621], "highest_polar_longitudinal_frequency_cm-1": 638}, "ground_state": {"method": "r²SCAN+U", "program": "dft", "energy_above_hull_meV_per_atom": 16, "magnetic_order": "antiferromagnetic"}, "notes_on_the_results": {"notes": ["Of the 8.31 that the ions add to the mean permittivity, 1.26 comes from the vibration at 204 cm⁻¹ (kinetic energy 47% O, 32% Mn and 19% Sr), 1.01 from that at 240 cm⁻¹ (39% O, 30% Mn, 18% Sr and 13% Cu) and 0.90 from that at 417 cm⁻¹ (70% O and 28% Mn). The lowest vibration that adds 0.1 or more is at 151 cm⁻¹ (56% Sr, 24% Cu and 11% Mn), and adds 0.34. The polar vibrations' mean frequency, weighted by what each adds and taken over inverse squares, is 238 cm⁻¹.", "The lowest optical vibration's kinetic energy is 84% Sr and 12% Cu, and the highest one's 100% O.", "The structure's symmetry forbids piezoelectricity.", "For comparison, the crystal was relaxed again and calculated wholly in PBEsol, with a U of 7 eV on Cu and 3.9 eV on Mn. Its volume there is 1.7% smaller. Its gap on the k-mesh is then 1.48 eV. That gives a mean electronic permittivity of 5.16 and a static one of 13.7, with the lowest vibration at 110 cm⁻¹. That relaxation, and any run in PBEsol with phonons or Berry phases, count in this record's times, but not in its values.", "The remaining notes are on the crystal's structure and ground state.", "The crystal has moments on Cu, which has no U, and in our tests on such compounds the gap in r²SCAN+U was typically a third of HSE06's."]}, "run_times": {"this_property": ["r²SCAN+U finite-difference Γ-point phonons with their ground state (22 atoms, 48 k-points, spin-polarised): 43 min on 16 vCPUs (Intel Xeon).", "r²SCAN+U single point with Berry-phase polarisation, 67 runs (22 atoms, 5×5×5 k-mesh, spin-polarised): 49 s to 2.4 min each on 16 vCPUs (Intel Xeon), summing to 99 min.", "HSE06 single point (22 atoms, 16 k-points, spin-polarised): 57 s on 16 vCPUs (Intel Xeon).", "HSE06 DFPT permittivity and Born charges with their ground state (22 atoms, 16 k-points, further k-points of its own for the field's response, spin-polarised): 12 min on 32 vCPUs (Intel Xeon).", "PBEsol+U single point, 4 runs (22 atoms, spin-polarised): from 22 s (16 k-points, light settings) to 84 s (36 k-points) on 4 vCPUs (Intel Xeon), summing to 3.4 min.", "PBEsol+U single point (22 atoms, 128 k-points, spin-polarised): 83 s on 16 vCPUs (Intel Xeon).", "PBEsol+U search for the lowest filling of the orbitals, 2 runs (22 atoms, 12 k-points, spin-polarised, light settings): 31 to 39 s each on 4 vCPUs (Intel Xeon).", "PBEsol+U relaxation (22 atoms, 36 k-points, spin-polarised, 6 steps): 38 s on 16 vCPUs (Intel Xeon).", "PBEsol+U single point with band energies, 3 runs (22 atoms, 128 k-points, spin-polarised): from 86 s (bands at 91 k-points) to 2.1 min (bands at 30 k-points) on 16 vCPUs (Intel Xeon), summing to 5.3 min.", "PBEsol+U DFPT Γ-point phonons, permittivity and Born charges with their ground state (22 atoms, 48 k-points, further k-points of its own for the field's response, spin-polarised): 3.7 min on 16 vCPUs (AMD EPYC).", "Together these used 48 vCPU-hours."]}}